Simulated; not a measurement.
{"formula": "Yb2MgOsO6", "space_group": "R-3", "property": "band gap", "method": {"name": "HSE06, without phonons or spin–orbit coupling", "program": "dft", "known_error": "In our one test on a magnet of a 4d or 5d metal HSE06's gap was about 2 eV wider than the measured one, and in 44 magnetic insulators of 3d metals it missed by 0.7 eV on average."}, "notes": ["Whether the gap is direct is judged in the zone of the magnetic cell, which is twice as large as the crystal's primitive cell and folds its bands.", "Spin–orbit coupling, which is left out, splits a partly filled f shell, and may change this gap markedly.", "The remaining notes are on the crystal's structure and ground state.", "r²SCAN binds trivalent Yb too weakly, by about 0.6 eV for each Yb atom beyond its usual error, and divalent YbCl₂ by 0.4, in our tests against measurement. It also puts Yb's filled 4f levels too high, which narrows the gap of a compound of divalent Yb or closes it.", "The magnetic orders were compared without spin–orbit coupling, which is strong on Os, and can change which is lowest.", "r²SCAN can choose the wrong magnetic order, or give one to a crystal that really has none."], "caution": "Some of these results are doubtful; see the notes after them.", "values": {"band_gap_eV": 0.87, "gap_type": "indirect, but nearly direct", "least_direct_gap_eV": 0.89, "band_gap_with_spin_orbit_eV": null}, "structure": {"cell": {"a": 5.533, "c": 13.143}, "sites": [["Yb", "6c", 0, 0, 0.2676], ["Mg", "3a", 0, 0, 0], ["Os", "3b", 0, 0, 0.5], ["O", "18f", 0.0166, 0.4111, 0.2526]], "relaxed_in": "r²SCAN", "starting_structure": "a calculated one from the Alexandria database"}, "ground_state": {"method": "r²SCAN", "program": "dft", "energy_above_hull_meV_per_atom": 50, "band_gap_eV": 0.09, "band_gap_with_spin_orbit_eV": 0.08, "magnetic_order": "antiferromagnetic"}, "notes_on_the_results": {"notes": ["HSE06 can hold up moments and open a false gap in a compound of a 4d or 5d metal that is really a metal, as many ruthenates and molybdates are.", "HSE06 with spin–orbit coupling isn't set up here for magnets. The change that the coupling makes in r²SCAN would leave a gap of 0.87 eV, but what it does to this partly filled shell there needn't hold in HSE06."]}, "run_times": {"this_property": ["HSE06 single point with band energies, 2 runs (20 atoms, 32 k-points, spin-polarised): 21 min (bands at 7 k-points) and 24 min (bands at 2 k-points) on 16 vCPUs.", "PBEsol+U single point, 5 runs (20 atoms, 12 k-points, spin-polarised): 34 to 40 s each on 4 vCPUs (Intel Xeon), summing to 3.1 min.", "PBEsol+U search for the lowest filling of the orbitals (20 atoms, 12 k-points, spin-polarised, light settings): 26 s on 4 vCPUs (Intel Xeon).", "HSE06 single point with band energies, with its SCF unconverged, 2 runs (20 atoms, 32 k-points, bands at 2 k-points, spin-polarised): 3.0 to 5.9 min each on 16 vCPUs (Intel Xeon).", "Together these used 15 vCPU-hours."]}}